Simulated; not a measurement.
{"formula": "Zr3Ag4", "space_group": "I4/mmm", "property": "relaxed structure and formation energy", "method": {"name": "r²SCAN", "program": "dft", "known_error": "On alloys and other crystals with few anions or none in our tests, it missed measured formation enthalpies by 0.05 eV per atom and volumes by 1.5% on average. Its competing phases and elements may have used any of our builds. Put on one zero, their energies agreed within 0.13 meV per atom in nine of ten, but about one magnetic run in fifty ended in another state."}, "notes": ["A learned potential took the relaxation's first steps, and DFT finished it. No distortion of lower symmetry was looked for, except any that an order of spins or orbitals brings, so the crystal may be unstable against one.", "The hull is built from a list of measured and predicted phases of these elements, in the same method. Most of those were relaxed by a learned potential and then loosely by DFT, which in a few left the potential's cell as it was.", "In our tests the cohesive energies of 22 transition metals missed by 0.4 eV per atom on average, and a compound carries its elements' errors in proportion.", "The states at the Fermi level are averaged over about 0.1 eV.", "A label such as Zr1 counts that element's sites, in the structure's order.", "The formation energy is relative to ω-Zr (lower in r²SCAN than its usual form) and fcc Ag.", "Our list of phases has no other structure of this formula, so none was compared.", "r²SCAN can give a metal moments that are too large, or that the real one lacks, and can choose the wrong order."], "caution": "Some of these results are doubtful; see the notes after them.", "structure": {"cell": {"a": 3.505, "c": 22.256}, "sites": [["Zr", "2a", 0, 0, 0], ["Zr", "4e", 0, 0, 0.2925], ["Ag", "4e", 0, 0, 0.1359], ["Ag", "4e", 0, 0, 0.4293]], "relaxed_in": "r²SCAN", "before_relaxation": {"source": "a calculated one, made by putting other elements into a structure from the Materials Project or the Crystallography Open Database and relaxing it with the learned potential PET-OMat", "space_group": "I4/mmm", "cell": {"a": 3.526, "c": 22.324}, "sites": [["Zr", "2a", 0, 0, 0], ["Zr", "4e", 0, 0, 0.292], ["Ag", "4e", 0, 0, 0.1364], ["Ag", "4e", 0, 0, 0.4294]]}}, "values": {"formation_energy_eV_per_atom": -0.096, "energy_above_hull_meV_per_atom": 9, "cohesive_energy_eV_per_atom": 4.17, "band_gap_eV": 0.0, "states_at_fermi_level_per_eV_per_atom": 0.41, "unenhanced_sommerfeld_coefficient_mJ_per_K2_per_mol_of_atoms": 0.97, "density_g_per_cm3": 8.57, "volume_Å3_per_atom": 19.53, "magnetic_order": "antiferromagnetic", "kind_of_order_is_decided_in_this_method": false, "net_moment_μB_per_formula_unit": 0.0, "dimensions_of_bonding": 3, "is_polar": false, "nearest_neighbours_Å": {"Ag–Ag": 2.87, "Zr–Ag": 2.94}, "neighbours": {"Zr1": "10 Ag (8 at 2.94 and 2 at 3.02 Å) and 4 Zr at 3.50 Å", "Zr2": "6 Ag (4 at 2.95, 1 at 3.04 and 1 at 3.48 Å) and 8 Zr (4 at 3.12 and 4 at 3.50 Å)", "Ag1": "4 Ag at 2.87 Å and 6 Zr (4 at 2.95, 1 at 3.02 and 1 at 3.48 Å)", "Ag2": "5 Ag (4 at 2.87 and 1 at 3.15 Å) and 5 Zr (4 at 2.94 and 1 at 3.04 Å)"}, "lowest_mixture_of_other_formulas": [{"formula": "ZrAg", "space_group": "P4/nmm", "share_of_atoms": 0.857, "formation_energy_eV_per_atom": -0.123, "structure_is_from": "the Materials Project"}, {"formula": "Ag", "share_of_atoms": 0.143}], "energy_above_that_mixture_meV_per_atom": 9}, "notes_on_the_results": {"notes": ["The relaxed crystal is itself among the listed phases, one from Alexandria.", "The magnetic order is undecided, since the lowest states are too close to rank with confidence."]}, "run_times": {"relaxation_and_ground_state": ["The learned potential PET-MAD, first guess at the structure, which DFT may not use (7 atoms): 13 s on 4 vCPUs (AMD EPYC).", "r²SCAN single point (7 atoms, 81 k-points, spin-polarised): 10 s on 4 vCPUs (AMD EPYC).", "r²SCAN relaxation (7 atoms, 288 k-points, spin-polarised, 5 steps): 11 s on 16 vCPUs (AMD EPYC).", "r²SCAN single point, 9 runs: from 11 s (7 atoms, 324 k-points, light settings) to 33 s (14 atoms, 162 k-points, spin-polarised, light settings) on 4 vCPUs (AMD EPYC), summing to 3.1 min.", "r²SCAN single point, 3 runs (spin-polarised): from 17 s (14 atoms, 392 k-points) to 41 s (28 atoms, 128 k-points, light settings) on 16 vCPUs (AMD EPYC), summing to 98 s.", "r²SCAN single point, 2 runs (14 atoms, spin-polarised, light settings): 28 s (196 k-points) and 33 s (200 k-points) on 16 vCPUs (AMD EPYC).", "r²SCAN single point with band energies (14 atoms, 392 k-points, bands at 100 k-points, spin-polarised): 37 s on 16 vCPUs (AMD EPYC).", "Together these used 69 vCPU-minutes."]}}